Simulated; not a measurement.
{"formula": "Li2PbThBr8", "space_group": "P-1", "property": "orbital make-up of the electronic states", "method": {"name": "r²SCAN+rVV10, with Löwdin's projections of the states", "program": "our DFT code", "known_error": "In our tests on 61 crystals, our DFT code and VASP agreed within 0.05 eV on a centre and 1 point on a share nine times in ten, but another choice of orbitals often changes a share by 10 to 60% of itself, and typically moves a centre by 0.1 eV, or by 0.3 for an early metal's d and 0.7 for a metal's p."}, "notes": ["Our DFT code projects the states on free atoms' orbitals, made orthogonal by Löwdin's method, and our own script averages over energy, so counts and shares are approximate.", "A shell's centre is the mean energy of the middle 80% of its filled states, over all its element's atoms, and its marks are the means around their 10% and 90% points. Its count includes its share of the bonds, so a formally empty shell has one too.", "Energies are from the valence-band top, and states are counted down to −12 eV, or −17 for Pb 6s, Pb 6p, Th 6d and Br 4p. A shell may have gaps between its marks, so its centre is a mean and needn't be a level. Weight in a distant band can pull a mark far out, and the centre too.", "The shares of the highest filled and the lowest empty state are means over any states that are degenerate with them. Those within 0.3 eV can differ, since a flatter band nearby can outweigh that state.", "In reality the 5f states of Th are much changed by spin–orbit coupling and by correlation, which are left out, so their figures are only a rough guide.", "The rest of the states lies in shells that aren't named, such as most elements' outer s, or in no orbital, as between the atoms. Most metals' empty p shells aren't projected on, so their neighbours' counts and shares take in part of that weight.", "The d shell of Th is wide enough to take in part of the neighbours' states, so its weight in the filled states can be too high.", "The f shell of Th is empty in the free atom, so its count is mixed in from other states, and its weight in the filled states depends much on the projection.", "r²SCAN puts the empty f levels of Th too low, so their share of the lowest empty states can be too high.", "These states are calculated without spin–orbit coupling, which would split Br 4p, Pb 6p, Th 5f and Th 6d.", "The remaining notes are on the crystal's structure and ground state.", "Without spin–orbit coupling, the gap in r²SCAN+rVV10 of a halide of Tl or Pb is typically about 10% too narrow.", "With spin–orbit coupling a gap in r²SCAN+rVV10 is usually too narrow, so it needn't be nearer the real one than the gap without."], "values": {"filled_shells": {"Pb 6s": {"electrons_per_atom": 2.0, "centre_eV": -6.36, "lower_mark_eV": -7.4, "upper_mark_eV": -0.6}, "Pb 6p": {"electrons_per_atom": 1.3, "centre_eV": null, "lower_mark_eV": null, "upper_mark_eV": -1.6}, "Th 6d": {"electrons_per_atom": 2.1, "centre_eV": null, "lower_mark_eV": null, "upper_mark_eV": -1.4}, "Th 5f": {"electrons_per_atom": 0.6, "centre_eV": -1.35, "lower_mark_eV": -2.2, "upper_mark_eV": -0.7}, "Br 4p": {"electrons_per_atom": 5.4, "centre_eV": -1.62, "lower_mark_eV": -2.9, "upper_mark_eV": -0.6}}, "shares_within_0.3_eV_of_the_valence_band_top_percent": {"Br 4p": 84, "Pb 6s": 12, "Th 6d": 2, "Th 5f": 1, "the rest": 1}, "shares_within_0.3_eV_of_the_conduction_band_bottom_percent": {"Th 5f": 87, "Pb 6p": 7, "Br 4p": 3, "Th 6d": 1, "the rest": 2}, "shares_of_the_highest_filled_state_percent": {"Br 4p": 83, "Pb 6s": 13, "Th 5f": 3, "the rest": 1}, "shares_of_the_lowest_empty_state_percent": {"Th 5f": 58, "Pb 6p": 30, "Br 4p": 6, "the rest": 5}}, "structure": {"cell": {"a": 6.798, "b": 6.943, "c": 8.836, "alpha": 72.11, "beta": 89.98, "gamma": 78.42}, "sites": [["Li", "2i", 0.4588, 0.3546, 0.1726], ["Pb", "1a", 0, 0, 0], ["Th", "1b", 0, 0, 0.5], ["Br", "2i", 0.1199, 0.2404, 0.6771], ["Br", "2i", 0.0981, 0.2678, 0.1993], ["Br", "2i", 0.3883, 0.7491, 0.5466], ["Br", "2i", 0.4135, 0.7389, 0.0649]], "relaxed_in": "r²SCAN+rVV10", "starting_structure": "a calculated one from the Alexandria database"}, "ground_state": {"method": "r²SCAN+rVV10", "program": "our DFT code", "energy_above_hull_meV_per_atom": 58, "magnetic_order": "none"}, "notes_on_the_results": {"notes": ["Part of Pb 6p lies far down, among the s bands, which pull its lower mark down to −13.2 eV, and can pull its centre too, which comes out at −3.54 eV, so neither is given as a value.", "Part of Th 6d lies far down, among the s bands, which pull its lower mark down to −14.0 eV, and can pull its centre too, which comes out at −3.71 eV, so neither is given as a value."]}, "run_times": {"this_property": ["Our DFT code, r²SCAN+rVV10 single point with density of states (12 atoms, 48 k-points, 567-point k-mesh for the density of states): 79 s on 16 vCPUs (Intel Xeon)."]}}